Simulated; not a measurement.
{"formula": "Ti2SnO6", "space_group": "P-31m", "property": "infrared spectrum", "method": {"name": "r²SCAN, from the harmonic vibrations at Γ and the Born charges", "program": "dft", "known_error": "In our tests of r²SCAN on 200 measured infrared and Raman lines of 41 crystals, half of the frequencies were within 1.6% and nine in ten within 7%, soft ones worst, but no intensity was compared with a measurement."}, "notes": ["By symmetry, the optical modes are 2A1g + 4Eg, seen in Raman spectra alone; 3A2u + 4Eu, seen in infrared spectra alone; and A1u + 2A2g, seen in neither.", "Only a few kinds of bond are examined in naming a mode's motion, so it may also stretch others.", "The lines are at their harmonic, transverse frequencies, and a negative one is imaginary. Stability away from Γ wasn't calculated. Intensities are areas, averaged over directions and for a mole of the formula as it's written. A relative one has the largest as 100, and is null where symmetry forbids the line. Brackets give the direction of the field that is absorbed. Only the main shares of the kinetic energy are given.", "The values leave out spin–orbit coupling.", "The remaining notes are on the crystal's structure and ground state.", "The gap in r²SCAN is typically 20 to 30% too narrow, by our tests."], "caution": "Some of these results are doubtful; see the notes after them.", "values": {"infrared_active_lines": 7, "strongest_line_cm-1": null, "as_calculated_for_the_unstable_structure": {"strongest_line_cm-1": 216, "its_intensity_km_per_mol": 8632, "total_intensity_km_per_mol": 14220, "highest_polar_longitudinal_frequency_cm-1": 769, "lines": [{"frequency_cm-1": -28, "symmetry": "A2g", "relative_intensity": null, "raman_active": false, "kinetic_energy": "Ti 100%"}, {"frequency_cm-1": 199, "symmetry": "A2u (∥ c)", "relative_intensity": 8, "raman_active": false, "kinetic_energy": "O 52%, Sn 46%"}, {"frequency_cm-1": 216, "symmetry": "Eu (⊥ c)", "relative_intensity": 100, "raman_active": false, "kinetic_energy": "O 61%, Ti 38%", "motion": "stretches Ti–O"}, {"frequency_cm-1": 256, "symmetry": "Eu (⊥ c)", "relative_intensity": 1, "raman_active": false, "kinetic_energy": "Sn 60%, Ti 28%"}, {"frequency_cm-1": 298, "symmetry": "Eg", "relative_intensity": null, "raman_active": true, "kinetic_energy": "O 91%"}, {"frequency_cm-1": 382, "symmetry": "A2u (∥ c)", "relative_intensity": 0, "raman_active": false, "kinetic_energy": "O 46%, Ti 37%, Sn 16%"}, {"frequency_cm-1": 408, "symmetry": "A2g", "relative_intensity": null, "raman_active": false, "kinetic_energy": "O 100%", "motion": "stretches Ti–O"}, {"frequency_cm-1": 421, "symmetry": "Eu (⊥ c)", "relative_intensity": 19, "raman_active": false, "kinetic_energy": "O 99%"}, {"frequency_cm-1": 428, "symmetry": "Eg", "relative_intensity": null, "raman_active": true, "kinetic_energy": "Ti 89%"}, {"frequency_cm-1": 447, "symmetry": "A1g", "relative_intensity": null, "raman_active": true, "kinetic_energy": "O 100%"}, {"frequency_cm-1": 466, "symmetry": "Eg", "relative_intensity": null, "raman_active": true, "kinetic_energy": "O 99%", "motion": "stretches Ti–O"}, {"frequency_cm-1": 537, "symmetry": "A2u (∥ c)", "relative_intensity": 28, "raman_active": false, "kinetic_energy": "O 70%, Ti 30%", "motion": "stretches Ti–O"}, {"frequency_cm-1": 557, "symmetry": "Eg", "relative_intensity": null, "raman_active": true, "kinetic_energy": "O 100%", "motion": "stretches Sn–O and Ti–O"}, {"frequency_cm-1": 583, "symmetry": "Eu (⊥ c)", "relative_intensity": 9, "raman_active": false, "kinetic_energy": "O 98%", "motion": "stretches Sn–O and Ti–O"}, {"frequency_cm-1": 644, "symmetry": "A1u", "relative_intensity": null, "raman_active": false, "kinetic_energy": "O 100%", "motion": "stretches Ti–O"}, {"frequency_cm-1": 743, "symmetry": "A1g", "relative_intensity": null, "raman_active": true, "kinetic_energy": "O 100%", "motion": "stretches Sn–O and Ti–O"}]}}, "structure": {"cell": {"a": 5.012, "c": 4.449}, "sites": [["Ti", "2c", "1/3", "2/3", 0], ["Sn", "1b", 0, 0, 0.5], ["O", "6k", 0.3435, 0, 0.2356]], "relaxed_in": "r²SCAN", "starting_structure": "a calculated one from the Alexandria database"}, "ground_state": {"method": "r²SCAN", "program": "dft", "energy_above_hull_meV_per_atom": 45, "magnetic_order": "none"}, "notes_on_the_results": {"notes": ["No line or strength counts as a value, since the structure is unstable.", "The Born charges, as means over directions and each element's atoms, are 5.63 for Ti, 5.22 for Sn and −2.75 for O. A line's dipole needn't follow from the mean Born charges, since their principal values run from 3.78 to 6.55 for Ti and from −3.59 to −1.27 for O.", "An imaginary frequency means that in r²SCAN the crystal would distort along that vibration. Moving the atoms along the vibration at 28i cm⁻¹ would lower the space group to P-3."]}, "run_times": {"this_property": ["r²SCAN DFPT Γ-point phonons, permittivity and Born charges with their ground state (9 atoms, 150 k-points, further k-points of its own for the field's response): 42 s on 4 vCPUs (Intel Xeon 6975P-C)."]}}